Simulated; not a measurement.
{"formula": "SrCoZnGe2", "space_group": "I-4m2", "property": "relaxed structure and formation energy", "method": {"name": "r²SCAN", "program": "dft", "known_error": "On magnetic metals in our tests, it missed measured formation enthalpies by 0.08 eV per atom and volumes by 2% on average. Its competing phases and elements may have used any of our builds. Put on one zero, their energies agreed within 0.13 meV per atom in nine of ten, but about one magnetic run in fifty ended in another state."}, "notes": ["A learned potential took the relaxation's first steps, and DFT finished it. No distortion of lower symmetry was looked for, except any that an order of spins or orbitals brings, so the crystal may be unstable against one.", "The hull is built from a list of measured and predicted phases of these elements, in the same method. Most of those were relaxed by a learned potential and then loosely by DFT, which in a few left the potential's cell as it was.", "In our tests the cohesive energies of 22 transition metals missed by 0.4 eV per atom on average, and a compound carries its elements' errors in proportion.", "The states at the Fermi level are averaged over about 0.1 eV.", "Our list of phases has no other structure of this formula, so none was compared.", "r²SCAN puts the magnetic metals Cr, Fe and Co too low in energy beside many of their compounds, so one that has been made can seem unstable, most of all where that element is among its competing phases. In our tests, the formation energies of CoSb, Co₂P, Zr₂Co, HfCo₂, FeGe, FeSi and Cr₃Si lay about 0.1 to 0.2 eV per atom above measured ones, but those of Pt's alloys with Cr or Fe (CrPt₃, FePt, FePt₃ and Fe₃Pt) lay about as far below.", "r²SCAN can give a metal moments that are too large, or that the real one lacks, and can choose the wrong order."], "caution": "Some of these results are doubtful; see the notes after them.", "structure": {"cell": {"a": 4.194, "c": 10.769}, "sites": [["Sr", "2a", 0, 0, 0], ["Co", "2c", 0, 0.5, 0.25], ["Zn", "2d", 0, 0.5, 0.75], ["Ge", "4e", 0, 0, 0.3761]], "relaxed_in": "r²SCAN", "before_relaxation": {"source": "a calculated one from the Open Quantum Materials Database", "space_group": "I-4m2", "cell": {"a": 4.223, "c": 10.638}, "sites": [["Sr", "2a", 0, 0, 0], ["Co", "2c", 0, 0.5, 0.25], ["Zn", "2d", 0, 0.5, 0.75], ["Ge", "4e", 0, 0, 0.3729]]}}, "values": {"formation_energy_eV_per_atom": -0.354, "energy_above_hull_meV_per_atom": 66, "cohesive_energy_eV_per_atom": 3.5, "band_gap_eV": 0.0, "states_at_fermi_level_per_eV_per_atom": 0.26, "unenhanced_sommerfeld_coefficient_mJ_per_K2_per_mol_of_atoms": 0.62, "density_g_per_cm3": 6.26, "volume_Å3_per_atom": 18.94, "magnetic_order": "antiferromagnetic", "kind_of_order_is_decided_in_this_method": true, "net_moment_μB_per_formula_unit": 0.0, "dimensions_of_bonding": 3, "is_polar": false, "nearest_neighbours_Å": {"Co–Ge": 2.5, "Zn–Ge": 2.5, "Sr–Ge": 3.25}, "neighbours": {"Sr": "8 Ge at 3.25 Å, 4 Co at 3.41 Å and 4 Zn at 3.41 Å", "Co": "4 Ge at 2.50 Å, 4 Zn at 2.97 Å and 4 Sr at 3.41 Å", "Zn": "4 Ge at 2.50 Å, 4 Co at 2.97 Å and 4 Sr at 3.41 Å", "Ge": "2 Co at 2.50 Å, 2 Zn at 2.50 Å, 1 Ge at 2.67 Å and 4 Sr at 3.25 Å"}, "lowest_mixture_of_other_formulas": [{"formula": "SrZnGe", "space_group": "P6_3/mmc", "share_of_atoms": 0.6, "formation_energy_eV_per_atom": -0.63, "structure_is_by_analogy": true}, {"formula": "CoGe", "space_group": "Pnma", "share_of_atoms": 0.4, "formation_energy_eV_per_atom": -0.104, "structure_is_by_analogy": true}], "energy_above_that_mixture_meV_per_atom": 66}, "notes_on_the_results": {"notes": ["The formation energy is relative to fcc Sr (ferromagnetic in r²SCAN, unlike the real metal; the moments lower that metal by about 8 meV per Sr atom), ferromagnetic fcc Co (lower in r²SCAN than its usual form), hcp Zn and diamond Ge.", "In its magnetic order, a distortion strains the crystal by up to 0.2%, which is averaged out in the structure that is given.", "It has no gap, as the valence and conduction bands overlap, by at least 0.50 eV."]}, "run_times": {"relaxation_and_ground_state": ["The learned potential PET-OMat, first guess at the structure, which DFT may not use (5 atoms): 8 s on 4 vCPUs (Intel Xeon).", "r²SCAN single point, 9 runs: from 9 s (5 atoms, 400 k-points, light settings) to 40 s (5 atoms, 972 k-points, spin-polarised) on 4 vCPUs (Intel Xeon), summing to 3.5 min.", "r²SCAN single point, 2 runs (10 atoms, spin-polarised): 13 s (288 k-points, light settings) and 18 s (560 k-points) on 16 vCPUs (AMD EPYC).", "r²SCAN relaxation (5 atoms, 400 k-points, spin-polarised, 5 steps): 40 s on 4 vCPUs (Intel Xeon).", "r²SCAN relaxation (10 atoms, 200 k-points, spin-polarised, 5 steps): 15 s on 16 vCPUs (AMD EPYC).", "r²SCAN single point with band energies, 3 runs (10 atoms, 560 k-points, spin-polarised): from 18 s (bands at 33 k-points) to 51 s (bands at 694 k-points) on 16 vCPUs (AMD EPYC), summing to 1.9 min.", "Together these used 59 vCPU-minutes."]}}